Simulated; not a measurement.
{"formula": "Ta2Nb5Pd2", "space_group": "P-1", "property": "plasma frequency and Fermi velocity", "method": {"name": "r²SCAN", "program": "The DFT code and BoltzTraP2 26.3.1", "known_error": "In our tests on 28 metals, its plasma frequencies missed the measured ones by 13% in the median and were mostly too high, most of all in the magnets Fe and FeSn, at 1.7 and 2.6 times the measured."}, "notes": ["BoltzTraP2 interpolated the bands from 15506 irreducible k-points. The sums over the Fermi surface are at 300 K, without spin–orbit coupling. The plasma frequency is Drude's, unscreened. All electrons are taken to have one mean free path λ, which isn't calculated. Correlations that make electrons heavier are left out."], "values": {"plasma_frequency_eV": 4.12, "rms_fermi_velocity_1e5_m_per_s": 3.47, "resistivity_times_mean_free_path_1e-16_ohm_m2": 11.0, "lowest_plasma_frequency_eV": 3.8, "highest_plasma_frequency_eV": 4.44, "resistivity_times_mean_free_path_along_best_axis_1e-16_ohm_m2": 9.53, "resistivity_times_mean_free_path_along_worst_axis_1e-16_ohm_m2": 12.7}, "structure": {"cell": {"a": 2.798, "b": 7.189, "c": 7.937, "alpha": 99.65, "beta": 91.48, "gamma": 99.78}, "sites": [["Ta", "2i", 0.3207, 0.9917, 0.6663], ["Nb", "1a", 0, 0, 0], ["Nb", "2i", 0.127, 0.3369, 0.551], ["Nb", "2i", 0.4538, 0.3412, 0.207], ["Pd", "2i", 0.192, 0.679, 0.1233]], "relaxed_in": "r²SCAN", "starting_structure": "a calculated one from the Alexandria database"}, "ground_state": {"method": "r²SCAN", "program": "dft", "energy_above_hull_meV_per_atom": 46, "magnetic_order": "none"}, "notes_on_the_results": {"notes": ["The plasma frequency is 4.44 eV at 19° from [10−1], 4.08 at 35° from [1−11] and 3.80 at 12° from the normal to the ac plane, with a root mean square of 4.12. On their own k-mesh, these sums have 0.92 states per eV and atom at the Fermi level.", "The resistivity times λ is 9.53 × 10⁻¹⁶ Ω m² at 12° from [10−1], 11.1 at 33° from a and 12.7 at 3° from the normal to the ac plane, with a harmonic mean of 11.0."]}, "run_times": {"this_property": ["r²SCAN single point with band energies, 26 runs (9 atoms, 320 k-points): from 16 s (bands at 254 k-points) to 36 s (bands at 1,192 k-points) on 16 vCPUs (AMD EPYC), summing to 11 min.", "BoltzTraP2, band interpolation and Boltzmann transport, 3 runs (9 atoms): from 3 s (9 bands, 254 irreducible k-points) to 22 s (10 bands, 2,042 irreducible k-points) on 4 vCPUs (AMD EPYC), summing to 30 s.", "BoltzTraP2, band interpolation and Boltzmann transport, 2 runs (9 atoms, 10 bands): 65 s (5,602 irreducible k-points) and 11 min (15,506 irreducible k-points) on 32 vCPUs (AMD EPYC).", "Together these used 9.6 vCPU-hours."]}}